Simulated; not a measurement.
{"step": "CHCNH2* → CHCNH* + H*", "face": "η₂-CuAl(001)", "about": "Part of a network of reactions for the thermal atomic layer deposition of CuAl on itself. The slab was cut from the crystal at rev-vdW-DF2's lattice (a = 12.064, b = 4.085, c = 6.914 Å), and is 11.3 Å thick, with its lowest 70% of atoms held and Al and Cu outermost. That cell is monoclinic, with β = 124.9°. In rev-vdW-DF2 it had the lowest surface energy of 43 endings of 6 low-index faces that aren't polar, each in its smallest cell, at chemical potentials midway between those of the film's equilibria with its two neighbouring solids. In rev-vdW-DF2's tests of this slab with Cl, CO and an adatom, a finer k-mesh than the energies' moved an energy of adsorption by up to 0.02 eV (1.6%), a wider cell (where the site was the same) by 0.01 eV (1.1%), and more held layers by 0.05 eV (3.6%), where the percentages are of those energies' mean size. The film is taken to be this form of the crystal, though it may grow in another, or be amorphous.", "method": "Plane-wave PAW DFT in our DFT code. rev-vdW-DF2 made the structures and vibrations, from starts that learned potentials proposed, and r²SCAN+rVV10, optB88-vdW and RPBE are single points on those structures. optB88-vdW is close kin to rev-vdW-DF2, so their agreement shows little, and RPBE has no dispersion, so it binds large fragments too weakly. A star marks what is adsorbed. Each fragment is alone in its cell on a clean face, where a film that grows is crowded and rough. Energies are electronic, with no zero-point energy unless they say so. The slab is Al60Cu55, with its lowest 80 atoms held, in a cell of 1.23 nm² by 27.5 Å, with a dipole correction. Its k-mesh is 2×2 shifted for structures and 3×3 shifted for energies, which are extrapolated from a Gaussian smearing of 0.2 eV. Each energy had a search for lower electronic states. rev-vdW-DF2's also tested for a magnet, and the other methods have spin only where it found one. Wavenumbers are with the slab held still, so by the reduced mass the stretch of a bond to one of its atoms is too low, by up to about half where that atom is much the lighter. Reactants and products are each at their lowest found, and apart, from runs that aren't among those timed here. Free molecules and solids were relaxed in rev-vdW-DF2 too, in cells and meshes of their own, and each method has one cutoff for them and the slab. Atoms count as bonded within 1.22 times the sum of their covalent radii plus 0.1 Å, and hollows of different stacking aren't told apart.", "search": "The learned potential PET-MAD began 18 scans and 40 guesses with the bonds half made, and refined the lowest, which it also tried at 24 other places. Another learned potential climbed from 32 copies of the lowest tops. DFT tried 3 of the lowest paths, and a lower one may exist. Moves between sites and conformers are taken to be faster than the step. One calculator jumped between all these structures, which is the likely cause of any warning on its trajectory's energy.", "known_errors": ["Against 15 barriers of small molecules on Ru, Rh, Ir and NiAl, derived from measurements (three are those of functionals that match molecular beams, one of them RPBE), the mean absolute error was 0.41 eV (46% of the mean size) in rev-vdW-DF2, 0.50 (55%) in r²SCAN+rVV10, 0.35 (39%) in optB88-vdW and 0.16 (18%) in RPBE. On average rev-vdW-DF2 put the 7 from the gas 0.56 eV (77%) too low, the 5 splittings on the surface 0.29 eV (31%) too low and the 3 recombinations 0.28 eV (22%) too high. In rev-vdW-DF2, 29 differences between them of over 0.2 eV (0.87 on average) were 58% off, and 86% had the right sign. So rev-vdW-DF2 missed our pass mark (0.2 eV and 25%, with differences under 50% off and 85% right in sign). RPBE met it. Trends between faces are barely tested. No measured case had a halogen, a precursor or a large ligand, or was on Mo or a silicide.", "A random 162 steps were searched again on PET-MAD alone, about three times as hard and from another seed. In rev-vdW-DF2 its top was over 0.1 eV lower (about 14% of a typical barrier) in 24, and that much higher in 11. Only 10 of the lower ones were converged saddles that lead to the products, and those were at most 0.5 eV lower.", "As a test of the program alone, VASP made r²SCAN+rVV10 single points on the same structures for 1099 steps of smaller fragments without spin. Its barriers differed from our DFT code's by a mean 0.004 eV (0.6% of their mean size), and by at most 0.03."], "outcome": "The top is a saddle that was converged on DFT's forces, with a negative curvature along its mode. DFT relaxations from its two sides gave the structures before and after it. Those could stop at 0.05 eV/Å, so either may be a shelf and no true minimum.", "top_above_the_reactants_eV": {"rev-vdW-DF2": 1.44, "r²SCAN+rVV10": 1.43, "optB88-vdW": 1.49, "RPBE": 1.73, "range": "0.30 eV, 20% of their mean size (0.06 eV without RPBE)"}, "top_above_the_free_molecule_eV": {"rev-vdW-DF2": -1.19, "r²SCAN+rVV10": -1.23, "optB88-vdW": -1.24, "RPBE": -0.23, "range": "1.01 eV, 104% of their mean size (0.05 eV without RPBE)", "signs": "agree"}, "reaction_energy_eV": {"rev-vdW-DF2": 0.11, "r²SCAN+rVV10": 0.03, "optB88-vdW": 0.03, "RPBE": 0.15, "range": "0.12 eV, of values near zero (0.08 eV without RPBE)", "signs": "too near zero to tell"}, "rates": {"about": "By transition-state theory, at kT/h over the highest in free energy of the top and the two sides, with no tunnelling, diffusion or count of equivalent paths. Where two fragments meet, a constant is per site, and is to be multiplied by both coverages. The adsorbate's atoms vibrate harmonically on a rigid slab, with imaginary modes and those under 50 cm⁻¹ raised to that, which understates the entropy of what is loosely bound.", "°C": [200, 300, 400], "forward": {"rev-vdW-DF2_zero_point_change_to_the_top_eV": -0.26, "rev-vdW-DF2_prefactor_over_the_top_at_300_°C_per_s": "3.2e+12", "log10_rate_constant_per_s": {"rev-vdW-DF2": [-0.2, 2.1, 3.7], "r²SCAN+rVV10": [-0.1, 2.2, 3.8], "optB88-vdW": [-0.6, 1.7, 3.4], "RPBE": [-3.2, -0.4, 1.6], "range": [3.1, 2.6, 2.2], "range_without_RPBE": [0.5, 0.5, 0.4]}}, "backward": {"rev-vdW-DF2_zero_point_change_to_the_top_eV": -0.1, "rev-vdW-DF2_prefactor_over_the_top_at_300_°C_per_s": "1.6e+12", "log10_rate_constant_per_s": {"rev-vdW-DF2": [-1.0, 1.3, 3.0], "r²SCAN+rVV10": [-1.7, 0.8, 2.5], "optB88-vdW": [-2.2, 0.3, 2.1], "RPBE": [-3.6, -0.8, 1.1], "range": [2.6, 2.1, 1.9], "range_without_RPBE": [1.2, 1.0, 0.9]}}, "from_the_gas": {"about": "Of an ideal gas that is trapped at every collision, and then either leaves or takes this step, on 15 sites a nm².", "collisions_per_site_and_s_at_10_Pa": [13000.0, 11000.0, 11000.0], "log10_chance_per_collision": {"rev-vdW-DF2": [0.0, 0.0, 0.0], "r²SCAN+rVV10": [0.0, 0.0, 0.0], "optB88-vdW": [0.0, 0.0, 0.0], "RPBE": [-1.3, -2.0, -2.4], "range": [1.3, 2.0, 2.4], "range_without_RPBE": [0.0, 0.0, 0.0]}}}, "in_rev-vdW-DF2": {"apart": {"CHCNH2*": "C to 2 Al; C to 1 Al", "CHCNH*": "C to 1 Al; N to 1 Al", "H*": "H to 1 Al"}, "along_the_path": {"before": {"eV_against_the_top_on_the_structures_mesh": -1.42, "parting_N4–H6_Å": 1.03, "bonded": "C to 1 Al (×2); N to 1 Al"}, "top": {"eV_against_the_top_on_the_structures_mesh": 0.0, "parting_N4–H6_Å": 1.64, "bonded": "C to 1 Al; C to 2 Al; N to 1 Al"}, "after": {"eV_against_the_top_on_the_structures_mesh": -0.69, "parting_N4–H6_Å": 3.12, "bonded": "C to 1 Al and 1 Cu; C to 2 Al; N to 1 Al; H to 1 Al and 1 Cu"}}, "at_the_top": {"bonds_to_the_slab_Å": {"C1–Al(s)": [1.98], "C3–Al(s)": [2.02, 2.54], "N4–Al(s)": [1.96]}, "own_bonds_Å": {"C1–H2": 1.11, "C1–C3": 1.4, "C3–N4": 1.43, "N4–H5": 1.03}, "bader_charge_e": -2.07, "bader_charges_e": {"C1": -0.77, "H2": 0.01, "C3": -0.32, "N4": -1.3, "H5": 0.35, "H6": -0.04}, "work_function_eV": {"clean": 4.09, "with_it": 3.97}, "largest_move_of_a_slab_atom_Å": 0.31, "wavenumbers_cm-1": "1167i 157 244 313 343 392 414 597 643 673 741 783 946 1063 1174 1294 2908 3297", "structure_Å": "C1 0.00 0.00 1.51; H2 -0.15 -0.76 2.30; C3 1.31 0.38 1.22; N4 2.46 -0.38 1.58; H5 2.45 -0.73 2.55; H6 3.66 0.56 0.96; Al(s) -1.44 0.50 0.25; Al(s) 1.83 1.94 0.03; Al(s) 2.26 -1.72 0.17"}}, "notes": ["No barrier was sought between the gas and its adsorbed state."], "run_times": ["a search for a fragment's poses with the learned potential PET-MAD (121 atoms): 998 s on 16 vCPUs (Intel Xeon).", "a search for a step's saddles with the learned potential PET-MAD (121 atoms): 1,370 s on 16 vCPUs (Intel Xeon).", "rev-vdW-DF2 search for a saddle and its ends in our DFT code, with the learned potential PET-MAD choosing the steps (121 atoms): 1,722 s on 16 vCPUs (Intel Xeon).", "rev-vdW-DF2 relaxation of a slab in our DFT code (115 atoms): 109 s on 16 vCPUs (Intel Xeon).", "rev-vdW-DF2 single point on a slab in our DFT code, with a search for lower electronic states, 3 runs (115 to 121 atoms): 61 to 939 s each on 16 vCPUs (Intel Xeon).", "r²SCAN+rVV10 single point on a slab in our DFT code, with a search for lower electronic states, 2 runs (115 to 121 atoms): 171 to 465 s each on 16 vCPUs (AMD EPYC, Intel Xeon).", "optB88-vdW single point on a slab in our DFT code, with a search for lower electronic states, 2 runs (115 to 121 atoms): 120 to 266 s each on 16 vCPUs (Intel Xeon).", "RPBE single point on a slab in our DFT code, with a search for lower electronic states, 2 runs (115 to 121 atoms): 43 to 152 s each on 16 vCPUs (AMD EPYC, Intel Xeon).", "searches for saddles and their ends with a learned potential, and not DFT (121 atoms): 22 s on one shared H100.", "rev-vdW-DF2 force constants of an adsorbate by finite differences in our DFT code (121 atoms): 658 s on 16 vCPUs (AMD EPYC)."]}